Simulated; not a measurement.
{"series": "one dangling bond's passivants (at H123, a dangling bond on Si, backed by two O and one Si) in a stack of SiO₂ on Si(110), by the passivant", "what_changes": "the passivant", "about": "These values are gathered from the members' own records, and the series may have further members that aren't given here. A pair of members is compared in the methods that have both. The methods disagree on it if two put it in opposite orders, each by more than any stated margin, and it's otherwise too close to tell if one is within that margin. Signs are counted likewise. A percentage is null where the mean size is within the margin. Agreement between methods doesn't show that they're right.", "quantities": [{"quantity": "the energy that passivation takes up, in eV, with atoms exchanged with their elements and the Fermi level at mid-gap in Si", "methods_and_checks": ["Plane-wave PAW DFT, with waves that fade out about a cutoff of 510 eV and end at 561, the one k-point (¼, ¼, ¼) and 0.01 eV of Gaussian smearing. The meta-GGA r²SCAN and the screened hybrid HSE06 each relaxed all the atoms, at a fixed lattice. The learned potential PET-MAD proposed the forms. Each defect is in its lowest held charge, and a group such as OH is whole unless a note says otherwise. A layer's band edges are calculated apart, in the same functional on a k-mesh, and lined up by the potential at its inner atoms. They are the bulk material's, and lack a thin layer's confinement, though a monolayer's are those of the lone sheet. A crystal's have r²SCAN's shift from spin–orbit coupling, which nothing else has, and a glass's lie in the tails of its bands. Against 10 measured activation energies of H₂'s reaction with dangling bonds and of the H's loss, with zero-point terms, HSE06 was 0.35 eV off on average (16% of their size). That missed our marks, but beat predicting no change between like cases. The others' mean misses were: HISS 0.36 eV (17%), r²SCAN 0.39 eV (18%). At the Si and Ge of a channel, its barriers counted from H₂ in the gas were on average 0.33 eV too low (21%), and its energies to free an H atom 0.48 eV too high (18%). Some of the measured barriers count from H₂ dissolved in the oxide, which could move that first error by 0.1 eV (6%) either way. Those are all in Si, SiGe, SiC or SiO₂, and no other material's, passivant's or step's energy was checked. r²SCAN's anharmonic X–H stretches were on average 2.6% from 12 measured ones, some of them on free surfaces. That failed our check, as it did no better between like cases than predicting no change. Against 10 measured levels of dangling bonds at Si and SiC under SiO₂, HSE06 was 0.58 eV off on average (28% of the gap). That failed our check, as it did no better between like cases than predicting no change. On Si its +1/0 levels were on average 0.31 eV too low (28%), and its 0/−1 levels 0.13 eV too high (12%). On SiC those of a C adatom over a second-layer C, which may not be the measured centre, were 2.01 eV too high (62%). Against 46 measured levels of main-group defects in bulk crystals, placed in the middle of such stacks' channels, HSE06 gave a value for 43, and was 0.13 eV off on average (7% of the gap). That missed our marks, but beat predicting no change between like cases. Against 24 measured levels of transition metals placed likewise, HSE06 was 0.18 eV off on average (13% of the gap). That passed our check. Against 9 measured levels in insulators, which are less surely assigned, HSE06 gave a value for 7, and was 0.54 eV off on average (8% of the insulator's calculated gap), mostly too low. That missed our marks, but beat predicting no change between like cases. Against 36 measured valence offsets at insulators, HSE06 was 0.73 eV off on average (36% of their size), mostly too low. That missed our marks, but beat predicting no change between like cases. HSE06's isotropic hyperfine couplings were a median of 22% from 9 measured ones. That missed our marks, but beat predicting no change between like cases. For SiO₂ on Si(110), the HSE06 barrier for holes from Si into amorphous SiO₂, as a mean over its interfaces, is 0.91 eV (20%) under the median of 4 laboratories' measurements. For SiO₂ on Si(110), the HSE06 barrier for electrons from the valence edge of Si into amorphous SiO₂, as a mean over its interfaces, is 0.33 eV (8%) under the median of 2 laboratories' measurements."], "members": [{"member": "Al in place of the Si", "note": "At mid-gap HSE06 has the charge +1 when bare, and 0 with the passivant.", "HSE06": -1.47, "HISS": -1.54, "r²SCAN": -1.48}, {"member": "As in place of the Si", "note": "At mid-gap HSE06 has the charge +1 when bare, and 0 with the passivant.", "HSE06": 1.23, "HISS": 1.35, "r²SCAN": 1.28}, {"member": "B in place of the Si", "note": "At mid-gap HSE06 has the charge +1 when bare, and 0 with the passivant.", "HSE06": -1.01, "HISS": -0.95, "r²SCAN": -0.93}, {"member": "Br", "note": "At mid-gap HSE06 has the charge +1 when bare, and 0 with the passivant. The stack was built round an H atom at this site, so a larger passivant may have less room than one that was there as the insulator grew.", "HSE06": -1.96, "HISS": -2.1, "r²SCAN": -2.19}, {"member": "CH₃", "note": "At mid-gap HSE06 has the charge +1 when bare, and 0 with the passivant. The stack was built round an H atom at this site, so a larger passivant may have less room than one that was there as the insulator grew.", "HSE06": -2.02, "HISS": -2.21, "r²SCAN": -2.1}, {"member": "Cl", "note": "At mid-gap HSE06 has the charge +1 when bare, and 0 with the passivant. The stack was built round an H atom at this site, so a larger passivant may have less room than one that was there as the insulator grew.", "HSE06": -2.69, "HISS": -2.86, "r²SCAN": -2.91}, {"member": "F", "note": "At mid-gap HSE06 has the charge +1 when bare, and 0 with the passivant. The stack was built round an H atom at this site, so a larger passivant may have less room than one that was there as the insulator grew.", "HSE06": -5.7, "HISS": -5.97, "r²SCAN": -5.84}, {"member": "H", "note": "At mid-gap HSE06 has the charge +1 when bare, and 0 with the passivant.", "HSE06": -1.49, "HISS": -1.56, "r²SCAN": -1.5}, {"member": "NH₂", "note": "At mid-gap HSE06 has the charge +1 when bare, and 0 with the passivant. The stack was built round an H atom at this site, so a larger passivant may have less room than one that was there as the insulator grew.", "HSE06": -2.8, "HISS": -3.05, "r²SCAN": -2.92}, {"member": "O", "note": "At mid-gap HSE06 has the charge +1 when bare, and −1 with the passivant. The stack was built round an H atom at this site, so a larger passivant may have less room than one that was there as the insulator grew. In HSE06 the passivant isn't only a cap, as it also bonds to other atoms: in charge −1, Si130. Such a charge's energies aren't those of one bond.", "HSE06": -4.66, "HISS": -4.92, "r²SCAN": -4.91}, {"member": "OH", "note": "At mid-gap HSE06 has the charge +1 when bare, and 0 with the passivant. The stack was built round an H atom at this site, so a larger passivant may have less room than one that was there as the insulator grew.", "HSE06": -4.94, "HISS": -5.23, "r²SCAN": -5.07}, {"member": "P in place of the Si", "note": "At mid-gap HSE06 has the charge +1 when bare, and 0 with the passivant.", "HSE06": 0.54, "HISS": 0.64, "r²SCAN": 0.64}, {"member": "S", "note": "At mid-gap HSE06 has the charge +1 when bare, and −1 with the passivant. The stack was built round an H atom at this site, so a larger passivant may have less room than one that was there as the insulator grew. In HSE06 the passivant isn't only a cap, as it also bonds to other atoms: in charge +1, Si113 and Si117; in charge 0, Si117; in charge −1, Si130. Such a charge's energies aren't those of one bond.", "HSE06": -0.88, "HISS": -0.88, "r²SCAN": -1.14}, {"member": "SH", "note": "At mid-gap HSE06 has the charge +1 when bare, and 0 with the passivant. The stack was built round an H atom at this site, so a larger passivant may have less room than one that was there as the insulator grew.", "HSE06": -1.57, "HISS": -1.75, "r²SCAN": -1.67}, {"member": "Sb in place of the Si", "note": "At mid-gap HSE06 has the charge +1 when bare, and 0 with the passivant.", "HSE06": 1.2, "HISS": 1.32, "r²SCAN": 1.13}], "agreement": {"margin": 0.05, "all methods": {"on_each_member's_sign": {"agree": 15, "disagree": 0}, "on_each_pair's_order": {"agree": 100, "disagree": 2, "too_close_to_tell": 3}}, "HISS against HSE06": {"on_each_member's_sign": {"agree": 15, "disagree": 0}, "on_each_pair's_order": {"agree": 103, "disagree": 0, "too_close_to_tell": 2}, "mean_difference": -0.0993, "mean_absolute_difference_as_percent_of_the_mean_size": 6.7, "mean_absolute_difference_in_changes_between_members_as_percent_of_their_mean_size": 7.3}, "r²SCAN against HSE06": {"on_each_member's_sign": {"agree": 15, "disagree": 0}, "on_each_pair's_order": {"agree": 100, "disagree": 2, "too_close_to_tell": 3}, "mean_difference": -0.0927, "mean_absolute_difference_as_percent_of_the_mean_size": 5.4, "mean_absolute_difference_in_changes_between_members_as_percent_of_their_mean_size": 5.8}}}, {"quantity": "the binding energy against the free atoms or radicals, in eV, with the Fermi level at mid-gap in Si", "methods_and_checks": ["Plane-wave PAW DFT, with waves that fade out about a cutoff of 510 eV and end at 561, the one k-point (¼, ¼, ¼) and 0.01 eV of Gaussian smearing. The meta-GGA r²SCAN and the screened hybrid HSE06 each relaxed all the atoms, at a fixed lattice. The learned potential PET-MAD proposed the forms. Each defect is in its lowest held charge, and a group such as OH is whole unless a note says otherwise. A layer's band edges are calculated apart, in the same functional on a k-mesh, and lined up by the potential at its inner atoms. They are the bulk material's, and lack a thin layer's confinement, though a monolayer's are those of the lone sheet. A crystal's have r²SCAN's shift from spin–orbit coupling, which nothing else has, and a glass's lie in the tails of its bands. Against 10 measured activation energies of H₂'s reaction with dangling bonds and of the H's loss, with zero-point terms, HSE06 was 0.35 eV off on average (16% of their size). That missed our marks, but beat predicting no change between like cases. The others' mean misses were: HISS 0.36 eV (17%), r²SCAN 0.39 eV (18%). At the Si and Ge of a channel, its barriers counted from H₂ in the gas were on average 0.33 eV too low (21%), and its energies to free an H atom 0.48 eV too high (18%). Some of the measured barriers count from H₂ dissolved in the oxide, which could move that first error by 0.1 eV (6%) either way. Those are all in Si, SiGe, SiC or SiO₂, and no other material's, passivant's or step's energy was checked. r²SCAN's anharmonic X–H stretches were on average 2.6% from 12 measured ones, some of them on free surfaces. That failed our check, as it did no better between like cases than predicting no change. Against 10 measured levels of dangling bonds at Si and SiC under SiO₂, HSE06 was 0.58 eV off on average (28% of the gap). That failed our check, as it did no better between like cases than predicting no change. On Si its +1/0 levels were on average 0.31 eV too low (28%), and its 0/−1 levels 0.13 eV too high (12%). On SiC those of a C adatom over a second-layer C, which may not be the measured centre, were 2.01 eV too high (62%). Against 46 measured levels of main-group defects in bulk crystals, placed in the middle of such stacks' channels, HSE06 gave a value for 43, and was 0.13 eV off on average (7% of the gap). That missed our marks, but beat predicting no change between like cases. Against 24 measured levels of transition metals placed likewise, HSE06 was 0.18 eV off on average (13% of the gap). That passed our check. Against 9 measured levels in insulators, which are less surely assigned, HSE06 gave a value for 7, and was 0.54 eV off on average (8% of the insulator's calculated gap), mostly too low. That missed our marks, but beat predicting no change between like cases. Against 36 measured valence offsets at insulators, HSE06 was 0.73 eV off on average (36% of their size), mostly too low. That missed our marks, but beat predicting no change between like cases. HSE06's isotropic hyperfine couplings were a median of 22% from 9 measured ones. That missed our marks, but beat predicting no change between like cases. For SiO₂ on Si(110), the HSE06 barrier for holes from Si into amorphous SiO₂, as a mean over its interfaces, is 0.91 eV (20%) under the median of 4 laboratories' measurements. For SiO₂ on Si(110), the HSE06 barrier for electrons from the valence edge of Si into amorphous SiO₂, as a mean over its interfaces, is 0.33 eV (8%) under the median of 2 laboratories' measurements."], "members": [{"member": "Br", "note": "At mid-gap HSE06 has the charge +1 when bare, and 0 with the passivant. The stack was built round an H atom at this site, so a larger passivant may have less room than one that was there as the insulator grew.", "HSE06": 3.09, "HISS": 3.16, "r²SCAN": 3.34}, {"member": "CH₃", "note": "At mid-gap HSE06 has the charge +1 when bare, and 0 with the passivant. The stack was built round an H atom at this site, so a larger passivant may have less room than one that was there as the insulator grew.", "HSE06": 3.13, "HISS": 3.2, "r²SCAN": 3.2}, {"member": "Cl", "note": "At mid-gap HSE06 has the charge +1 when bare, and 0 with the passivant. The stack was built round an H atom at this site, so a larger passivant may have less room than one that was there as the insulator grew.", "HSE06": 3.99, "HISS": 4.07, "r²SCAN": 4.21}, {"member": "F", "note": "At mid-gap HSE06 has the charge +1 when bare, and 0 with the passivant. The stack was built round an H atom at this site, so a larger passivant may have less room than one that was there as the insulator grew.", "HSE06": 6.48, "HISS": 6.62, "r²SCAN": 6.7}, {"member": "H", "note": "At mid-gap HSE06 has the charge +1 when bare, and 0 with the passivant.", "HSE06": 3.76, "HISS": 3.82, "r²SCAN": 3.83}, {"member": "NH₂", "note": "At mid-gap HSE06 has the charge +1 when bare, and 0 with the passivant. The stack was built round an H atom at this site, so a larger passivant may have less room than one that was there as the insulator grew.", "HSE06": 4.28, "HISS": 4.4, "r²SCAN": 4.41}, {"member": "O", "note": "At mid-gap HSE06 has the charge +1 when bare, and −1 with the passivant. The stack was built round an H atom at this site, so a larger passivant may have less room than one that was there as the insulator grew. In HSE06 the passivant isn't only a cap, as it also bonds to other atoms: in charge −1, Si130. Such a charge's energies aren't those of one bond.", "HSE06": 7.38, "HISS": 7.45, "r²SCAN": 7.74}, {"member": "OH", "note": "At mid-gap HSE06 has the charge +1 when bare, and 0 with the passivant. The stack was built round an H atom at this site, so a larger passivant may have less room than one that was there as the insulator grew.", "HSE06": 5.33, "HISS": 5.45, "r²SCAN": 5.52}, {"member": "S", "note": "At mid-gap HSE06 has the charge +1 when bare, and −1 with the passivant. The stack was built round an H atom at this site, so a larger passivant may have less room than one that was there as the insulator grew. In HSE06 the passivant isn't only a cap, as it also bonds to other atoms: in charge +1, Si113 and Si117; in charge 0, Si117; in charge −1, Si130. Such a charge's energies aren't those of one bond.", "HSE06": 3.73, "HISS": 3.57, "r²SCAN": 4.08}, {"member": "SH", "note": "At mid-gap HSE06 has the charge +1 when bare, and 0 with the passivant. The stack was built round an H atom at this site, so a larger passivant may have less room than one that was there as the insulator grew.", "HSE06": 2.92, "HISS": 2.98, "r²SCAN": 3.11}], "agreement": {"margin": 0.05, "all methods": {"on_each_member's_sign": {"agree": 10, "disagree": 0}, "on_each_pair's_order": {"agree": 43, "disagree": 1, "too_close_to_tell": 1}}, "HISS against HSE06": {"on_each_member's_sign": {"agree": 10, "disagree": 0}, "on_each_pair's_order": {"agree": 43, "disagree": 0, "too_close_to_tell": 2}, "mean_difference": 0.063, "mean_absolute_difference_as_percent_of_the_mean_size": 2.2, "mean_absolute_difference_in_changes_between_members_as_percent_of_their_mean_size": 4.5}, "r²SCAN against HSE06": {"on_each_member's_sign": {"agree": 10, "disagree": 0}, "on_each_pair's_order": {"agree": 43, "disagree": 0, "too_close_to_tell": 2}, "mean_difference": 0.205, "mean_absolute_difference_as_percent_of_the_mean_size": 4.6, "mean_absolute_difference_in_changes_between_members_as_percent_of_their_mean_size": 6.9}}}, {"quantity": "the level +1/0 with the passivant, in eV over the valence edge of Si", "methods_and_checks": ["Plane-wave PAW DFT, with waves that fade out about a cutoff of 510 eV and end at 561, the one k-point (¼, ¼, ¼) and 0.01 eV of Gaussian smearing. The meta-GGA r²SCAN and the screened hybrid HSE06 each relaxed all the atoms, at a fixed lattice. The learned potential PET-MAD proposed the forms. Each defect is in its lowest held charge, and a group such as OH is whole unless a note says otherwise. A layer's band edges are calculated apart, in the same functional on a k-mesh, and lined up by the potential at its inner atoms. They are the bulk material's, and lack a thin layer's confinement, though a monolayer's are those of the lone sheet. A crystal's have r²SCAN's shift from spin–orbit coupling, which nothing else has, and a glass's lie in the tails of its bands. Against 10 measured activation energies of H₂'s reaction with dangling bonds and of the H's loss, with zero-point terms, HSE06 was 0.35 eV off on average (16% of their size). That missed our marks, but beat predicting no change between like cases. The others' mean misses were: HISS 0.36 eV (17%), r²SCAN 0.39 eV (18%). At the Si and Ge of a channel, its barriers counted from H₂ in the gas were on average 0.33 eV too low (21%), and its energies to free an H atom 0.48 eV too high (18%). Some of the measured barriers count from H₂ dissolved in the oxide, which could move that first error by 0.1 eV (6%) either way. Those are all in Si, SiGe, SiC or SiO₂, and no other material's, passivant's or step's energy was checked. r²SCAN's anharmonic X–H stretches were on average 2.6% from 12 measured ones, some of them on free surfaces. That failed our check, as it did no better between like cases than predicting no change. Against 10 measured levels of dangling bonds at Si and SiC under SiO₂, HSE06 was 0.58 eV off on average (28% of the gap). That failed our check, as it did no better between like cases than predicting no change. On Si its +1/0 levels were on average 0.31 eV too low (28%), and its 0/−1 levels 0.13 eV too high (12%). On SiC those of a C adatom over a second-layer C, which may not be the measured centre, were 2.01 eV too high (62%). Against 46 measured levels of main-group defects in bulk crystals, placed in the middle of such stacks' channels, HSE06 gave a value for 43, and was 0.13 eV off on average (7% of the gap). That missed our marks, but beat predicting no change between like cases. Against 24 measured levels of transition metals placed likewise, HSE06 was 0.18 eV off on average (13% of the gap). That passed our check. Against 9 measured levels in insulators, which are less surely assigned, HSE06 gave a value for 7, and was 0.54 eV off on average (8% of the insulator's calculated gap), mostly too low. That missed our marks, but beat predicting no change between like cases. Against 36 measured valence offsets at insulators, HSE06 was 0.73 eV off on average (36% of their size), mostly too low. That missed our marks, but beat predicting no change between like cases. HSE06's isotropic hyperfine couplings were a median of 22% from 9 measured ones. That missed our marks, but beat predicting no change between like cases. For SiO₂ on Si(110), the HSE06 barrier for holes from Si into amorphous SiO₂, as a mean over its interfaces, is 0.91 eV (20%) under the median of 4 laboratories' measurements. For SiO₂ on Si(110), the HSE06 barrier for electrons from the valence edge of Si into amorphous SiO₂, as a mean over its interfaces, is 0.33 eV (8%) under the median of 2 laboratories' measurements."], "members": [{"member": "P in place of the Si", "HSE06": -0.35, "HISS": -0.18, "TASK": -0.58}, {"member": "S", "note": "In HSE06 these two charges are never the lowest together. The stack was built round an H atom at this site, so a larger passivant may have less room than one that was there as the insulator grew. In HSE06 the passivant isn't only a cap, as it also bonds to other atoms: in charge +1, Si113 and Si117; in charge 0, Si117; in charge −1, Si130. Such a charge's energies aren't those of one bond.", "HSE06": 0.39, "HISS": 0.58, "TASK": 0.09, "r²SCAN": 0.05}], "agreement": {"margin": 0.05, "HISS against HSE06": {"on_each_member's_sign": {"agree": 2, "disagree": 0}, "on_each_pair's_order": {"agree": 1, "disagree": 0}, "mean_difference": 0.18, "mean_absolute_difference_as_percent_of_the_mean_size": 48.6, "mean_absolute_difference_in_changes_between_members_as_percent_of_their_mean_size": 2.7}, "TASK against HSE06": {"on_each_member's_sign": {"agree": 2, "disagree": 0}, "on_each_pair's_order": {"agree": 1, "disagree": 0}, "mean_difference": -0.265, "mean_absolute_difference_as_percent_of_the_mean_size": 71.6, "mean_absolute_difference_in_changes_between_members_as_percent_of_their_mean_size": 9.5}}}]}